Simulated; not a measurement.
{"case": "C in place of Si at the interface of Ti₅Si₃(0001) on Si(111)", "method": "The results below are calculated by density functional theory, and not measured. Each follows the name of its functional. The learned potential PET-MAD relaxed 264 starting structures. From its lowest and undistorted sites, r²SCAN in our DFT code (PAW, 500 eV, Gaussian smearing of 0.1 eV) relaxed 10 to 0.02 eV/Å on a shifted 3×3 k-mesh, and gave the listed sites' values on 6×6. The slab has a dipole correction. Its two ends are held, at the distance that PET-MAD's relaxation or else the clean cell gave, unless r²SCAN's stress across it was over 0.3 GPa and so reset that. HSE06, also in our DFT code, ran on the whole cell at r²SCAN's structures. Its value is its difference from r²SCAN on 4×4, added to r²SCAN's. Taking that on 3×3 instead moves the energies and shifts that are given by up to 0.01 eV. For 5 of HSE06's sites our DFT code warned that a state with a gap or unpaired electrons might lie lower, which wasn't pursued. Band edges are the bulk crystal's in the same functional, placed in the cell by the potential at its atoms. For the lower density, only each region's lowest site, and any undistorted rival of a distorted one, were relaxed again by r²SCAN in a wider cell, with spin where they had it and values on 3×3. The meshes leave a change of under about 0.03 eV between the densities unresolved. A site has spin only where a moment is given. Nothing has spin–orbit coupling.", "check_against_measurements": "This method failed its check against measurements: r²SCAN missed 14 segregation and partition energies at silicides and germanides by 0.46 eV (root mean square), against 0.28 eV for guessing zero, though nearly all of those rest on one study each and about half weren't at equilibrium. Its shifts at the lowest site missed 22 measured changes in the effective barrier, mostly at unknown densities of dopant, by 0.26 eV, against 0.29 eV for guessing no change, and had the right sign for only 11 of the 15 that were 0.1 eV or more. No measurement tested the segregation energy from the semiconductor's interior, which site is lowest, the barriers themselves, or any value in HSE06 or at the lower density.", "numerical_checks": "In 24 cases at contacts, r²SCAN single points in VASP came within 0.08 eV of our DFT code's for one segregation energy each and any shift, and a finer k-mesh moved those by up to 0.04 eV. A longer search found no lower site for that energy but for a form of Se in Si that only a dense sheet can take. A slab thinner by a fifth moved four dopants' energies at one contact by up to 0.07 eV from the semiconductor's interior and 0.13 eV from the metal's.", "limits": "This is one ordered interface at 0 K, with one dopant atom in each cell. It has no steps, dislocations, vacancies, clusters or second phases, which can dominate a real sample, and nothing tests whether so much of the dopant would dissolve.", "interface": "Calculated figures here are r²SCAN's, unless another method is named. Ti₅Si₃ (Mn₅Si₃ type, space group P6_3/mcm, with a = 7.45 and c = 5.11 Å before straining) is laid with its (0001) face on Si(111), and its [1 −1 0 0] direction along the semiconductor's [1 1 −2]. The semiconductor has r²SCAN's own lattice, and the contact is strained to fit it, by +3.4% both along that direction and across it. That leaves it under a mean tension of 7.8 GPa, which a relaxed film lacks. That stress lowers a dopant's energy inside the contact by about 0.24 eV for each 5 Å³ that it adds, and does the opposite for one that shrinks the crystal. This orientation was picked because it fits a small cell, and needn't be the one in which a real film grows. The Si ends in a plane of 3 Si (a whole one has 4). The next plane has 3 Ti and 3 Si, and the one over it 2 Ti and 1 Si. At the interface, 1 Si lies off the contact's own sites, and is counted with it. The bonds from the semiconductor to the contact, up to 1.2 times the sum of the covalent radii, are 12 Si–Ti of 2.56 to 3.01 Å and 3 Si–Si of 2.37 to 2.53 Å. The slab has 29 Å of the semiconductor under 16 Å of the contact. The contact's far face is held on the strained crystal's sites, and is bare. The clean slab is calculated without spin, though r²SCAN would give the contact moments of up to 0.5 μB an atom. Hydrogen closes every bond of the semiconductor's far face. The learned potential PET-MAD searched over where each crystal ends and how the two lie, with single atoms of Ti and Si added or removed, and r²SCAN relaxed 10 of its lowest structures. The lowest of those was taken. Short anneals with that potential then found no lower arrangement of the same atoms. The search may have missed a lower structure, and kept only abrupt ones, so any mixing or further reaction of the two crystals is left out. The structure wasn't compared with a measured one.", "definitions": "The segregation energy is that of the cell with C on the lowest site found at the interface, less that with it on the lowest found in one side's interior, both in place of Si. It is negative where the dopant prefers the interface, which reaches from about 4.2 Å under the boundary to 4.1 Å over it. The boundary is the height at which Si, below, meets Ti₅Si₃. The energies in sites count from that lowest site at the interface. Every cell is neutral and has one dopant, so in an interior too the dopants form a sheet. Its carriers can pass to the other side, 1 to 2 nm away, so that reference isn't a bulk crystal's at a set Fermi level. The shift is the doped cell's barrier for electrons less the clean cell's, from the electrostatic potential at the deep atoms of each side, so that it includes any band bending in the first 1 to 2 nm. The barrier for holes changes by as much the other way. A barrier lies between the Fermi level and a band edge of bulk Si, and is negative where the Fermi level is in that band. C was also tried in place of Ti or as an interstitial, with DFT only where the potential put that near the lowest. Sites that replace different atoms are compared at the chemical potentials that the crystals Si and Ti₅Si₃ set.", "warnings": ["In r²SCAN the fit leaves Ti₅Si₃ under a mean tension of 7.8 GPa, which can move a misfitting dopant's energy there by tenths of an eV from a relaxed film's.", "Some of these results are doubtful; see the notes after them."], "dopant_density_in_1e14_per_cm2": 1.95, "segregation_energy_eV": {"from the interior of Si": {"r2SCAN": -2.72, "HSE06": -2.69}, "from the interior of Ti₅Si₃": {"r2SCAN": -3.45, "HSE06": -3.63}}, "electron_barrier_shift_eV": {"r2SCAN": -0.07, "HSE06": -0.1}, "lowest_site_at_the_interface": {"relaxed_in": "r2SCAN", "place": "the second atomic layer of Ti₅Si₃", "sort": "in place of Si", "height_over_the_boundary_A": 2.2, "neighbours": "6 Ti at 2.09 to 2.34 Å", "replaces_atom": 104}, "partition_energy_eV": {"inside Ti₅Si₃ less inside Si": {"r2SCAN": 0.73, "HSE06": 0.94}}, "barriers_eV": {"r2SCAN": {"clean": {"for electrons": 0.5, "for holes": 0.28}, "doped": {"for electrons": 0.43, "for holes": 0.35}}, "HSE06": {"clean": {"for electrons": 0.67, "for holes": 0.49}, "doped": {"for electrons": 0.57, "for holes": 0.59}}}, "at_a_lower_density_in_r2SCAN": {"dopant_density_in_1e14_per_cm2": 0.49, "segregation_energy_eV": {"from the interior of Si": -2.45, "from the interior of Ti₅Si₃": -3.51}, "electron_barrier_shift_eV": -0.02, "neighbours_at_the_interface": "6 Ti at 2.06 to 2.37 Å"}, "over_all_sorts_of_site_in_r2SCAN": {"lowest_sort": {"at the interface": "as an interstitial", "inside Si": "in place of Si", "inside Ti₅Si₃": "as an interstitial"}, "segregation_energy_eV": {"from the interior of Si": -3.55, "from the interior of Ti₅Si₃": 0.24}, "electron_barrier_shift_eV": 0.01}, "sites": [{"relaxed_in": "r2SCAN", "place": "the interior of Si", "sort": "in place of Si", "height_over_the_boundary_A": -16.3, "neighbours": "4 Si at 1.98 to 2.08 Å", "replaces_atom": 35, "counts_as_the_interface": false, "energy_eV": {"r2SCAN": 2.72, "HSE06": 2.69}}, {"relaxed_in": "r2SCAN", "place": "the sixth atomic layer of Si", "sort": "in place of Si", "height_over_the_boundary_A": -7.8, "neighbours": "4 Si at 1.97 to 2.08 Å", "replaces_atom": 40, "counts_as_the_interface": false, "energy_eV": {"r2SCAN": 2.6}}, {"relaxed_in": "r2SCAN", "place": "the third atomic layer of Si", "sort": "in place of Si", "height_over_the_boundary_A": -3.9, "neighbours": "4 Si at 1.91 to 2.09 Å", "replaces_atom": 70, "counts_as_the_interface": true, "energy_eV": {"r2SCAN": 2.47, "HSE06": 2.45}, "electron_barrier_shift_eV": {"r2SCAN": -0.06, "HSE06": -0.09}}, {"relaxed_in": "r2SCAN", "place": "the first atomic layer of Si", "sort": "in place of Si", "height_over_the_boundary_A": -0.8, "neighbours": "4 Si at 1.95 to 2.07 Å and 2 Ti at 2.41 to 2.52 Å", "replaces_atom": 79, "largest_move_of_another_atom_A": 0.8, "counts_as_the_interface": true, "energy_eV": {"r2SCAN": 2.01}, "electron_barrier_shift_eV": {"r2SCAN": -0.11}}, {"relaxed_in": "r2SCAN", "place": "the first atomic layer of Si", "sort": "in place of Si", "height_over_the_boundary_A": -0.6, "neighbours": "3 Si at 1.89 to 2.00 Å and 2 Ti at 2.15 to 2.48 Å", "replaces_atom": 79, "moved_off_that_site_A": 0.6, "counts_as_the_interface": true, "energy_eV": {"r2SCAN": 2.25}, "electron_barrier_shift_eV": {"r2SCAN": -0.07}}, {"relaxed_in": "r2SCAN", "place": "the second atomic layer of Ti₅Si₃", "sort": "in place of Si", "height_over_the_boundary_A": 2.2, "neighbours": "6 Ti at 2.09 to 2.34 Å", "replaces_atom": 104, "counts_as_the_interface": true, "energy_eV": {"r2SCAN": 0.0, "HSE06": 0.0}, "electron_barrier_shift_eV": {"r2SCAN": -0.07, "HSE06": -0.1}}, {"relaxed_in": "r2SCAN", "place": "the interface", "sort": "as an interstitial", "height_over_the_boundary_A": 4.8, "neighbours": "6 Ti at 2.15 to 2.21 Å", "counts_as_the_interface": true, "energy_eV": {"r2SCAN": -0.84, "HSE06": -0.96}, "electron_barrier_shift_eV": {"r2SCAN": 0.01, "HSE06": 0.02}}, {"relaxed_in": "r2SCAN", "place": "the interior of Ti₅Si₃", "sort": "as an interstitial", "height_over_the_boundary_A": 7.2, "neighbours": "6 Ti at 2.19 to 2.20 Å", "counts_as_the_interface": false, "energy_eV": {"r2SCAN": -1.08}}, {"relaxed_in": "r2SCAN", "place": "the interior of Ti₅Si₃", "sort": "in place of Si", "height_over_the_boundary_A": 8.5, "neighbours": "4 Ti at 2.16 to 2.37 Å", "replaces_atom": 112, "moved_off_that_site_A": 0.6, "counts_as_the_interface": false, "energy_eV": {"r2SCAN": 3.45, "HSE06": 3.63}}, {"relaxed_in": "r2SCAN", "place": "the interior of Ti₅Si₃", "sort": "as an interstitial", "height_over_the_boundary_A": 9.8, "neighbours": "6 Ti at 2.19 to 2.20 Å", "counts_as_the_interface": false, "energy_eV": {"r2SCAN": -1.02}}], "change_in_an_electrons_potential_energy": {"about": "In r²SCAN, with the dopant on that lowest site: the median over the other atoms in slices of 4 Å, against the deep atoms of Si.", "height_over_the_boundary_A": [-29, -26, -22, -18, -14, -10, -6, -2, 2, 6, 10, 14, 16], "eV": [0.0, 0.0, 0.0, 0.0, 0.0, 0.0, 0.0, -0.04, 0.03, 0.1, 0.07, 0.07, 0.06]}, "structures": {"about": "Cartesian positions in Å, both relaxed in r²SCAN. The doped one has the lowest site at the interface, and began from PET-MAD's relaxed structure. Atoms count from 1.", "cell": [[7.6993, 0.0, 0.0], [-3.8496, 6.6678, 0.0], [0.0, 0.0, 60.2608]], "boundary_z": 37.68, "held_atoms": [1, 2, 8, 9, 15, 16, 22, 23, 29, 30, 31, 32, 131, 132, 133, 134, 135, 136, 137, 138], "clean": ["Si -1.913 3.333 7.995", "Si 0.012 4.444 8.754", "Si 0.012 4.442 11.109", "Si 1.936 5.553 11.896", "Si 1.936 5.551 14.253", "Si -3.838 6.663 15.038", "Si -3.838 6.661 17.394", "Si -3.838 6.667 7.996", "Si 1.937 1.110 8.755", "Si 1.937 1.108 11.110", "Si 3.861 2.219 11.897", "Si 3.862 2.217 14.255", "Si -1.913 3.329 15.040", "Si -1.913 3.328 17.397", "Si 1.937 3.333 7.995", "Si 3.862 4.444 8.755", "Si 3.862 4.442 11.110", "Si -1.913 5.553 11.896", "Si -1.913 5.551 14.253", "Si 0.011 6.662 15.040", "Si 0.011 6.661 17.398", "Si 0.012 6.667 7.995", "Si 5.786 1.110 8.755", "Si 5.787 1.108 11.110", "Si 0.012 2.219 11.896", "Si 0.012 2.218 14.253", "Si 1.936 3.329 15.040", "Si 1.936 3.328 17.397", "H -1.914 3.333 6.500", "H -3.838 6.666 6.501", "H 1.938 3.333 6.500", "H 3.862 0.000 6.500", "Si 1.935 1.105 18.182", "Si 1.934 1.103 20.539", "Si 3.861 2.214 21.319", "Si 3.861 2.211 23.674", "Si -1.919 3.324 24.467", "Si -1.922 3.321 26.823", "Si 0.011 4.428 27.583", "Si 0.011 4.418 29.929", "Si 1.910 5.543 30.739", "Si 0.011 4.438 18.187", "Si 0.011 4.437 20.546", "Si 1.938 5.550 21.328", "Si 1.939 5.548 23.686", "Si -3.839 6.658 24.489", "Si -3.838 6.657 26.855", "Si 1.947 1.107 27.620", "Si 1.957 1.110 29.981", "Si 3.867 2.212 30.849", "Si 5.787 1.104 18.181", "Si 5.787 1.103 20.538", "Si 0.010 2.213 21.331", "Si 0.010 2.210 23.690", "Si 1.939 3.323 24.463", "Si 1.942 3.321 26.817", "Si 3.857 4.427 27.634", "Si 3.855 4.422 30.001", "Si -1.897 5.542 30.714", "Si 3.861 4.439 18.181", "Si 3.861 4.437 20.538", "Si -1.916 5.549 21.328", "Si -1.918 5.548 23.686", "Si 0.010 6.658 24.463", "Si 0.010 6.656 26.818", "Si 5.773 1.104 27.618", "Si 5.765 1.103 29.977", "Si 0.007 2.201 30.727", "Si 1.878 5.535 33.091", "Si 3.869 6.615 33.716", "Si 3.847 6.447 36.024", "Si 1.733 1.111 37.039", "Si 3.878 2.238 33.247", "Si -1.846 3.363 33.961", "Si -1.551 3.440 36.352", "Si -0.151 6.390 36.385", "Si -1.858 5.531 33.056", "Si 3.844 -0.011 33.999", "Si 5.790 1.057 36.648", "Si 0.009 2.220 33.074", "Si 1.893 3.337 33.921", "Si 1.706 3.359 36.288", "Si 3.929 4.154 36.874", "Ti 1.299 1.754 39.672", "Ti 5.017 3.960 39.640", "Ti 0.149 4.449 38.188", "Ti 6.133 1.225 41.178", "Ti -0.668 6.205 41.246", "Ti 2.320 4.495 41.277", "Si -1.083 2.188 38.733", "Si -1.732 6.134 38.918", "Si 2.591 3.771 38.798", "Si -0.259 3.547 41.033", "Si -3.319 6.216 41.064", "Si 3.613 2.169 41.117", "Ti 5.141 3.977 42.354", "Ti 1.297 1.763 42.362", "Ti 0.325 4.500 43.645", "Ti 3.242 6.192 43.642", "Ti 4.179 1.201 43.654", "Si -1.043 2.141 43.646", "Si -1.725 6.196 43.679", "Si 2.815 3.572 43.682", "Si 1.278 6.099 39.729", "Ti 3.425 6.341 38.553", "Ti 4.048 1.268 38.544", "Ti 1.293 1.748 44.930", "Ti 5.152 3.966 44.923", "Ti 6.123 1.208 46.183", "Ti -0.643 6.193 46.192", "Ti 2.271 4.511 46.185", "Si -0.207 3.588 46.186", "Si -3.386 6.192 46.185", "Si 3.645 2.132 46.187", "Ti 5.150 3.969 47.450", "Ti 1.301 1.746 49.962", "Ti 1.300 1.747 47.450", "Ti 5.148 3.968 49.965", "Ti 0.331 4.515 48.718", "Ti 3.240 6.194 48.719", "Ti 4.180 1.204 48.721", "Ti 6.120 1.204 51.234", "Ti -0.637 6.191 51.234", "Ti 2.268 4.513 51.234", "Si -1.043 2.136 48.707", "Si -1.713 6.192 48.710", "Si 2.807 3.585 48.707", "Si -0.207 3.579 51.260", "Si -3.384 6.192 51.260", "Si 3.643 2.134 51.262", "Ti 5.151 3.969 52.498", "Ti 1.302 1.746 52.498", "Ti 0.330 4.508 53.761", "Ti 3.246 6.192 53.761", "Ti 4.179 1.207 53.761", "Si -1.043 2.130 53.761", "Si -1.708 6.192 53.761", "Si 2.806 3.586 53.761"], "doped": ["Si -1.913 3.333 8.183", "Si 0.012 4.444 8.942", "Si 0.025 4.445 11.297", "Si 1.951 5.556 12.085", "Si 1.962 5.557 14.442", "Si -3.811 6.669 15.227", "Si -3.801 6.669 17.584", "Si -3.838 6.667 8.184", "Si 1.937 1.110 8.943", "Si 1.950 1.111 11.298", "Si 3.876 2.222 12.087", "Si 3.887 2.223 14.445", "Si -1.886 3.335 15.230", "Si -1.875 3.336 17.588", "Si 1.937 3.333 8.183", "Si 3.862 4.444 8.943", "Si 3.875 4.444 11.298", "Si -1.898 5.556 12.085", "Si -1.887 5.557 14.442", "Si 0.038 6.668 15.230", "Si 0.049 6.669 17.589", "Si 0.012 6.667 8.183", "Si 5.786 1.110 8.943", "Si 5.800 1.111 11.298", "Si 0.026 2.223 12.085", "Si 0.037 2.223 14.442", "Si 1.962 3.335 15.230", "Si 1.973 3.336 17.588", "H -1.914 3.333 6.688", "H -3.838 6.666 6.689", "H 1.938 3.333 6.688", "H 3.862 0.000 6.688", "Si 1.974 1.113 18.373", "Si 1.984 1.113 20.730", "Si 3.912 2.225 21.510", "Si 3.922 2.224 23.865", "Si -1.856 3.336 24.656", "Si -1.849 3.336 27.010", "Si 0.085 4.442 27.772", "Si 0.094 4.434 30.116", "Si 1.997 5.559 30.913", "Si 0.050 4.447 18.379", "Si 0.061 4.448 20.740", "Si 1.989 5.561 21.522", "Si 2.002 5.562 23.881", "Si -3.775 6.672 24.687", "Si -3.764 6.673 27.055", "Si 2.025 1.124 27.819", "Si 2.047 1.129 30.182", "Si 3.956 2.232 31.063", "Si 5.825 1.113 18.372", "Si 5.837 1.113 20.730", "Si 0.062 2.223 21.523", "Si 0.072 2.223 23.883", "Si 2.003 3.336 24.655", "Si 2.016 3.336 27.009", "Si 3.934 4.440 27.826", "Si 3.943 4.436 30.192", "Si -1.810 5.559 30.906", "Si 3.900 4.448 18.373", "Si 3.910 4.448 20.730", "Si -1.866 5.561 21.521", "Si -1.856 5.562 23.880", "Si 0.074 6.673 24.657", "Si 0.085 6.673 27.013", "Si 5.848 1.123 27.816", "Si 5.852 1.126 30.177", "Si 0.099 2.222 30.928", "Si 1.980 5.554 33.256", "Si 3.954 6.624 33.918", "Si 3.953 6.514 36.229", "Si 1.910 1.138 37.100", "Si 3.987 2.264 33.475", "Si -1.723 3.388 34.175", "Si -1.426 3.520 36.575", "Si -0.013 6.409 36.541", "Si -1.773 5.548 33.247", "Si 3.948 -0.009 34.166", "Si 5.862 1.115 36.781", "Si 0.118 2.231 33.278", "Si 1.993 3.376 34.126", "Si 1.775 3.432 36.500", "Si 4.046 4.219 37.046", "Ti 1.264 1.695 39.764", "Ti 5.049 3.927 39.717", "Ti 0.291 4.553 38.525", "Ti 6.032 1.074 41.186", "Ti -0.515 6.172 41.147", "Ti 2.180 4.623 41.122", "Si -1.032 2.204 38.822", "Si -1.864 6.123 38.957", "Si 2.741 3.482 38.871", "Si -0.298 3.474 41.094", "Si -3.294 6.170 41.125", "Si 3.554 2.207 41.165", "Ti 5.130 3.949 42.392", "Ti 1.260 1.732 42.398", "Ti 0.307 4.489 43.651", "Ti 3.231 6.182 43.659", "Ti 4.157 1.204 43.668", "Si -1.068 2.120 43.654", "Si -1.728 6.183 43.641", "Si 2.785 3.576 43.621", "C 1.277 6.156 39.920", "Ti 3.107 6.218 38.779", "Ti 4.199 0.984 38.800", "Ti 1.288 1.740 44.925", "Ti 5.131 3.964 44.923", "Ti 6.111 1.204 46.194", "Ti -0.657 6.187 46.192", "Ti 2.261 4.504 46.183", "Si -0.217 3.583 46.177", "Si -3.399 6.188 46.184", "Si 3.632 2.126 46.190", "Ti 5.142 3.965 47.450", "Ti 1.296 1.745 49.965", "Ti 1.287 1.745 47.452", "Ti 5.145 3.967 49.964", "Ti 0.323 4.509 48.710", "Ti 3.236 6.189 48.715", "Ti 4.171 1.204 48.716", "Ti 6.117 1.203 51.235", "Ti -0.640 6.189 51.232", "Ti 2.266 4.513 51.232", "Si -1.051 2.130 48.710", "Si -1.717 6.190 48.710", "Si 2.797 3.583 48.706", "Si -0.210 3.578 51.260", "Si -3.386 6.191 51.260", "Si 3.641 2.134 51.261", "Ti 5.151 3.969 52.498", "Ti 1.302 1.746 52.498", "Ti 0.330 4.508 53.761", "Ti 3.246 6.192 53.761", "Ti 4.179 1.207 53.761", "Si -1.043 2.130 53.761", "Si -1.708 6.192 53.761", "Si 2.806 3.586 53.761"]}, "notes_on_the_results": {"warnings": ["At the interface r²SCAN puts C 0.84 eV lower as an interstitial, so the main values aren't those of its lowest site.", "In r²SCAN a site about halfway to the interior of Si differs from the like site there by −0.12 eV, so that reference depends on its depth or its neighbours.", "In r²SCAN the segregation energy from Si changes by +0.27 eV at the lower density, so the main value isn't a lone dopant's.", "Inside Ti₅Si₃, r²SCAN puts C 4.53 eV lower as an interstitial, so the main value from there isn't counted from its lowest site.", "In r²SCAN C lies lower inside Ti₅Si₃ than on any site that was found at the interface."]}, "run_times": ["r²SCAN relaxation in our DFT code, 14 runs (138 to 139 atoms): 209 to 492 s each on 16 vCPUs (AMD EPYC).", "search of the dopant's sites with the learned potential PET-MAD (138 atoms): 539 s on 16 vCPUs (AMD EPYC).", "r²SCAN single point in our DFT code, 27 runs (2 to 139 atoms): 3 to 572 s each on 16 vCPUs (AMD EPYC).", "HSE06 single point in our DFT code, 12 runs (138 to 139 atoms): 251 to 536 s each on 32 vCPUs (AMD EPYC).", "HSE06 single point in our DFT code (2 atoms): 7 s on 16 vCPUs (AMD EPYC).", "r²SCAN relaxation in our DFT code, 4 runs (552 atoms): 1,194 to 1,844 s each on 60 vCPUs (AMD EPYC, Intel Xeon).", "r²SCAN single point in our DFT code, 4 runs (552 atoms): 591 to 901 s each on 60 vCPUs (AMD EPYC, Intel Xeon).", "r²SCAN band edges of a bulk crystal in our DFT code, 2 runs (2 atoms): 5 s each on 16 vCPUs (AMD EPYC).", "HSE06 band edges of a bulk crystal in our DFT code (2 atoms): 7 s on 16 vCPUs (AMD EPYC)."]}